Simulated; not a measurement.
{"material": "amorphous SiO₂/largely crystalline HfO₂ with an oxide layer of 75% La and 25% Mg", "family": "dipole layers between amorphous silica and largely crystalline hafnia", "design": {"dopant": "La", "codopant": "Mg", "share": 25}, "added_cations_1e14_per_cm2": {"La": 5.44, "Mg": 1.81}, "method": "Learned potentials made this structure. NEP89 quenched the two films, and PET-MAD relaxed them, and then, with every mass set to 25 u, melted the middle of the stack at 5000 K, held it at 3200 K for 4.5 ps, cooled it to 1400 K in 9 ps and then to 100 K, and relaxed it. r²SCAN at 500 eV (PAW, Γ point, dipole correction) then relaxed it for up to 12 steps, towards 0.12 eV/Å. Atoms tagged 0 stayed where the potentials put them, and those tagged 2 moved as one body. The undoped stacks' and crystalline oxides' values were calculated beforehand in the DFT code, with the same PAW files. A threshold shift is the vacuum step of a blank, which is the same stack with a layer of HfO₂, less this stack's.", "check_against_measurements": "This method missed its check: for six elements, differences between mean shifts were 0.32 V off, where 0.25 was allowed and predicting no change gives 0.44. That supports a large change's direction, and not its size. The other quantities are unchecked.", "limits": "There is no silicon channel, gate metal or fixed charge, and the layer was put at the interface by hand. The potentials have no explicit long-range electrostatics. PET-MAD's energies favour large dipoles more than r²SCAN's do, so it probably exaggerates differences between layers. The slab's free faces can set its gap. The melt's height is fixed by an assumed volume for each oxide, which the added thickness mostly repeats.", "note": "This is one small glass. Its step scatters from glass to glass by 0.6 to 1.2 V, depending on the layer, so only the mean of many is a prediction. A state's shares are as the DFT code divides it among the atoms, and another division would give other shares.", "zero_of_the_shifts": "The blank only adds HfO₂ to HfO₂, which should shift nothing, yet its vacuum step lies 0.26 ± 0.05 V from that of the stack with no layer, for an unknown cause. So the zero of these shifts is unsure by about that much, and those from the blank were mostly more negative than the measured ones.", "threshold_shift_of_all_cells_V": {"mean": -0.544, "standard_error": 0.069, "cells": 126, "mean_from_the_stack_with_no_layer": -0.279}, "r2SCAN": {"vacuum_step_hafnia_less_silica_eV": -0.609, "slab_gap_eV": 3.925, "highest_filled_state_shares": {"O": 0.93, "Si": 0.0, "Hf": 0.01, "La": 0.03, "Mg": 0.03}, "lowest_empty_state_shares": {"O": 0.52, "Si": 0.09, "Hf": 0.13, "La": 0.25, "Mg": 0.02}, "threshold_shift_V": -1.093, "largest_force_left_eV_per_angstrom": 0.107, "dopants": {"La": {"effective_coordination_number": 4.96, "oxygen_bond_angstrom": 2.403, "share_of_its_oxygens_on_Si": 0.46, "share_of_its_oxygens_on_Hf": 0.64}, "Mg": {"effective_coordination_number": 3.04, "oxygen_bond_angstrom": 1.924, "share_of_its_oxygens_on_Si": 0.4, "share_of_its_oxygens_on_Hf": 0.4}}, "Si_O_Si_bridges": 41, "oxygens_on_one_Si": 14, "O_O_bonds": 0}, "structure_from_the_learned_potentials": {"cell_angstrom": [10.5, 10.5, 29.0], "elements": "O O O O O Si Si Si Si O Si Si O O O O O O O O Si Si O O Si Si O O O O Si O O Si Si O O Si O O Si Si Si Si O Si O O O O O O Si Si O O O Si O O O O O Si O O O O O Si O O Hf O Hf Hf Hf Hf O O O O O O O O O O O Hf O O O O O O O O O O O O O O Hf Hf Hf O O O O O Hf Hf Hf O O O O O Hf Hf Hf Hf Hf Hf O Hf O Hf Hf O O O O O Hf Hf O O Hf O O O La La O O O La La O O La O La O O O Mg O Mg O", "tags": "0110100111100100111001010110001111000011111110111000011100000000001110012211112111212112212221211212122112122121212112121221222211221111212221121111111111111111111", "positions_angstrom": [[1.5, 6.109, 8.637], [8.3, 4.866, 12.846], [10.443, 1.822, 11.596], [9.453, 1.032, 5.31], [3.546, 6.712, 10.069], [4.208, 8.184, 6.316], [9.647, 2.476, 6.105], [9.463, 7.6, 11.62], [2.804, 8.072, 10.806], [2.572, 9.495, 15.776], [7.189, 3.926, 9.518], [3.072, 6.487, 8.504], [7.533, 4.379, 8.007], [9.818, 9.079, 11.96], [8.498, 3.562, 5.692], [2.8, 2.696, 7.63], [2.159, 1.634, 9.894], [10.332, 6.539, 12.542], [6.98, 5.237, 10.513], [9.347, 2.106, 7.668], [7.524, 4.675, 6.42], [9.699, 5.45, 13.548], [7.769, 8.031, 7.749], [3.124, 4.98, 13.412], [6.704, 9.218, 7.779], [0.366, 7.232, 9.009], [5.52, 0.366, 11.249], [3.265, 4.152, 5.545], [8.193, 6.123, 6.036], [9.105, 8.671, 5.509], [1.596, 1.701, 11.417], [8.487, 3.134, 10.143], [9.138, 0.587, 9.807], [6.274, 1.361, 12.327], [9.963, 10.041, 5.822], [0.976, 9.902, 5.302], [5.645, 8.907, 6.594], [2.952, 1.328, 8.494], [8.286, 10.164, 15.746], [2.184, 3.102, 12.058], [7.223, 5.8, 12.025], [2.779, 8.102, 16.547], [8.955, 1.783, 10.885], [1.973, 3.862, 13.554], [9.66, 7.05, 10.068], [2.338, 2.895, 6.073], [1.99, 0.442, 12.308], [9.235, 5.966, 14.987], [5.773, 3.213, 9.598], [3.351, 7.867, 7.669], [0.69, 3.065, 5.941], [9.98, 10.101, 7.444], [4.397, 5.188, 6.184], [4.924, 10.2, 9.905], [5.952, 9.17, 9.216], [5.73, 5.777, 12.668], [5.934, 4.643, 5.98], [2.359, 10.478, 5.918], [3.961, 5.355, 7.752], [3.424, 9.337, 5.496], [2.252, 0.192, 7.55], [2.692, 1.472, 5.323], [4.458, 0.77, 8.758], [8.807, 7.499, 6.642], [10.143, 7.243, 7.506], [4.354, 6.725, 5.569], [1.393, 8.211, 9.918], [7.874, 7.283, 11.98], [7.874, 1.377, 11.995], [9.003, 0.622, 8.226], [7.481, 0.161, 7.796], [3.618, 9.398, 10.358], [3.981, 4.961, 23.269], [5.131, 3.21, 23.694], [8.183, 8.553, 19.404], [7.0, 1.241, 15.543], [0.014, 6.635, 18.29], [2.776, 8.443, 19.538], [10.381, 3.22, 23.698], [5.156, 8.309, 14.146], [2.937, 7.962, 12.396], [9.434, 3.029, 19.653], [2.689, 3.218, 23.644], [2.118, 2.913, 14.834], [5.452, 4.961, 21.88], [9.44, 4.942, 17.927], [9.254, 6.752, 19.815], [5.45, 8.463, 21.877], [10.378, 10.219, 23.692], [5.558, 10.494, 18.212], [7.936, 10.217, 23.643], [7.978, 8.467, 21.686], [5.452, 1.464, 21.875], [4.34, 1.69, 18.347], [2.686, 10.215, 23.64], [7.105, 1.312, 17.797], [1.48, 4.979, 17.983], [2.73, 1.47, 21.685], [1.892, 3.229, 19.978], [2.728, 8.468, 21.68], [0.249, 0.541, 14.71], [5.128, 10.214, 23.69], [5.126, 6.712, 23.692], [5.541, 10.256, 16.241], [4.389, 6.506, 14.194], [1.316, 10.22, 22.167], [2.758, 1.237, 19.543], [7.979, 4.966, 21.688], [10.377, 6.716, 23.694], [6.575, 8.436, 18.085], [7.934, 6.72, 23.643], [5.762, 2.88, 15.838], [6.57, 3.214, 22.168], [8.072, 1.473, 19.568], [1.32, 3.22, 22.169], [4.212, 4.88, 18.263], [6.725, 6.658, 20.048], [7.981, 1.469, 21.687], [6.77, 10.28, 19.998], [7.938, 3.217, 23.644], [2.758, 5.13, 19.584], [3.979, 8.463, 23.266], [9.229, 8.466, 23.271], [8.059, 4.894, 19.568], [6.566, 6.713, 22.168], [9.232, 4.966, 23.272], [2.685, 6.718, 23.636], [3.984, 1.463, 23.268], [1.431, 6.733, 19.959], [0.326, 3.266, 18.259], [6.567, 10.215, 22.168], [0.201, 8.468, 21.881], [1.639, 1.638, 17.952], [6.911, 3.23, 20.07], [6.858, 5.226, 18.001], [9.278, 8.076, 17.628], [9.233, 1.469, 23.272], [5.43, 6.587, 18.452], [0.202, 1.472, 21.881], [2.73, 4.963, 21.683], [1.315, 6.717, 22.164], [9.958, 2.346, 16.812], [4.023, 10.006, 19.507], [0.2, 4.968, 21.879], [7.051, 8.372, 15.654], [10.498, 10.373, 16.812], [1.563, 10.117, 20.014], [5.524, 2.766, 12.361], [6.069, 0.634, 13.767], [3.737, 10.003, 13.802], [4.468, 4.259, 11.15], [4.001, 8.045, 17.659], [2.896, 6.854, 15.546], [7.586, 4.493, 15.899], [3.998, 6.811, 19.912], [3.777, 3.205, 16.629], [9.209, 10.309, 19.171], [8.284, 2.556, 14.809], [0.323, 4.217, 13.663], [10.286, 2.41, 14.881], [5.683, 6.087, 15.637], [0.186, 10.358, 12.968], [1.546, 8.074, 17.698]]}, "structure_after_r2SCAN": {"cell_angstrom": [10.5, 10.5, 29.0], "elements": "O O O O O Si Si Si Si O Si Si O O O O O O O O Si Si O O Si Si O O O O Si O O Si Si O O Si O O Si Si Si Si O Si O O O O O O Si Si O O O Si O O O O O Si O O O O O Si O O Hf O Hf Hf Hf Hf O O O O O O O O O O O Hf O O O O O O O O O O O O O O Hf Hf Hf O O O O O Hf Hf Hf O O O O O Hf Hf Hf Hf Hf Hf O Hf O Hf Hf O O O O O Hf Hf O O Hf O O O La La O O O La La O O La O La O O O Mg O Mg O", "tags": "0110100111100100111001010110001111000011111110111000011100000000001110012211112111212112212221211212122112122121212112121221222211221111212221121111111111111111111", "positions_angstrom": [[1.5, 6.109, 8.637], [8.214, 4.931, 12.741], [10.394, 1.884, 11.522], [9.453, 1.032, 5.31], [3.556, 6.702, 10.055], [4.208, 8.184, 6.316], [9.647, 2.476, 6.105], [9.34, 7.658, 11.535], [2.792, 8.039, 10.794], [2.23, 9.612, 15.615], [7.091, 3.928, 9.488], [3.072, 6.487, 8.504], [7.533, 4.379, 8.007], [9.666, 9.158, 11.785], [8.498, 3.562, 5.692], [2.8, 2.696, 7.63], [2.14, 1.626, 9.869], [10.194, 6.693, 12.557], [6.834, 5.248, 10.462], [9.347, 2.106, 7.668], [7.524, 4.675, 6.42], [9.559, 5.566, 13.515], [7.769, 8.031, 7.749], [2.988, 4.928, 13.369], [6.704, 9.218, 7.779], [0.362, 7.226, 9.003], [5.527, 0.459, 11.152], [3.265, 4.152, 5.545], [8.193, 6.123, 6.036], [9.105, 8.671, 5.509], [1.528, 1.714, 11.368], [8.373, 3.137, 10.128], [9.114, 0.597, 9.799], [6.267, 1.395, 12.27], [9.963, 10.041, 5.822], [0.976, 9.902, 5.302], [5.645, 8.907, 6.594], [2.952, 1.328, 8.494], [8.006, 10.116, 15.603], [2.068, 3.156, 11.943], [7.105, 5.846, 11.949], [2.422, 8.176, 16.294], [8.904, 1.802, 10.855], [1.776, 3.866, 13.445], [9.639, 7.027, 10.033], [2.338, 2.895, 6.073], [1.927, 0.466, 12.269], [8.951, 6.081, 14.907], [5.662, 3.237, 9.52], [3.351, 7.867, 7.669], [0.69, 3.065, 5.941], [9.98, 10.101, 7.444], [4.397, 5.188, 6.184], [4.913, 10.186, 9.895], [5.932, 9.15, 9.203], [5.665, 5.777, 12.708], [5.934, 4.643, 5.98], [2.359, 10.478, 5.918], [3.961, 5.355, 7.752], [3.424, 9.337, 5.496], [2.252, 0.192, 7.55], [2.692, 1.472, 5.323], [4.458, 0.77, 8.758], [8.807, 7.499, 6.642], [10.143, 7.243, 7.506], [4.354, 6.725, 5.569], [1.39, 8.211, 9.903], [7.743, 7.33, 11.854], [7.866, 1.376, 11.986], [9.003, 0.622, 8.226], [7.481, 0.161, 7.796], [3.637, 9.371, 10.431], [3.551, 4.796, 22.93], [4.701, 3.045, 23.354], [7.797, 8.389, 19.098], [6.757, 1.21, 15.496], [-0.378, 6.474, 17.951], [2.39, 8.304, 19.234], [9.951, 3.054, 23.358], [5.061, 8.336, 13.908], [2.859, 7.792, 12.368], [9.052, 2.88, 19.426], [2.259, 3.052, 23.305], [1.841, 2.799, 14.628], [5.021, 4.796, 21.54], [9.099, 4.755, 17.657], [8.866, 6.595, 19.479], [5.02, 8.298, 21.538], [9.947, 10.053, 23.353], [5.126, 10.244, 17.96], [7.506, 10.052, 23.304], [7.548, 8.301, 21.346], [5.022, 1.299, 21.535], [4.0, 1.492, 18.15], [2.256, 10.049, 23.301], [6.664, 1.132, 17.581], [1.13, 4.827, 17.65], [2.3, 1.304, 21.346], [1.467, 3.084, 19.666], [2.298, 8.303, 21.341], [-0.092, 0.482, 14.557], [4.698, 10.048, 23.351], [4.696, 6.546, 23.353], [5.132, 10.298, 15.936], [4.052, 6.642, 13.978], [0.886, 10.054, 21.828], [2.373, 1.079, 19.256], [7.549, 4.8, 21.349], [9.947, 6.55, 23.354], [6.242, 8.312, 17.725], [7.504, 6.554, 23.304], [5.414, 2.813, 15.568], [6.14, 3.048, 21.828], [7.711, 1.324, 19.274], [0.89, 3.054, 21.83], [3.853, 4.715, 17.942], [6.31, 6.476, 19.66], [7.551, 1.304, 21.347], [6.371, 10.092, 19.688], [7.508, 3.052, 23.305], [2.385, 5.007, 19.248], [3.549, 8.297, 22.927], [8.799, 8.301, 22.932], [7.641, 4.739, 19.216], [6.136, 6.548, 21.829], [8.802, 4.8, 22.933], [2.255, 6.553, 23.297], [3.554, 1.298, 22.929], [1.032, 6.581, 19.628], [-0.063, 3.126, 18.031], [6.137, 10.049, 21.828], [-0.23, 8.303, 21.542], [1.362, 1.573, 17.612], [6.496, 3.081, 19.723], [6.532, 5.083, 17.583], [8.912, 7.95, 17.311], [8.803, 1.303, 22.933], [5.062, 6.43, 17.97], [-0.228, 1.307, 21.542], [2.3, 4.798, 21.344], [0.884, 6.552, 21.825], [9.492, 2.05, 16.729], [3.638, 9.858, 19.33], [-0.23, 4.802, 21.54], [6.969, 8.251, 15.387], [10.229, 10.226, 16.653], [1.142, 9.976, 19.645], [5.575, 2.834, 12.334], [5.987, 0.613, 13.648], [3.75, 10.14, 13.853], [4.391, 4.224, 11.133], [3.668, 8.142, 17.372], [2.516, 7.015, 15.205], [6.992, 4.532, 15.345], [3.606, 6.676, 19.473], [3.399, 2.964, 16.465], [8.82, 10.146, 18.918], [7.969, 2.6, 14.669], [0.183, 4.353, 13.588], [9.914, 2.297, 14.786], [5.18, 6.262, 15.641], [0.152, 10.29, 12.868], [1.19, 7.964, 17.396]]}, "run_times": ["melt and quench of 2 cells with the learned potential PET-MAD, 64 runs (163 atoms): 2,056 to 5,463 s each on 4 vCPUs (AMD EPYC, Intel Xeon).", "r²SCAN relaxation, 126 runs (163 atoms): 130 to 1,142 s each on 16 vCPUs (AMD EPYC, Intel Xeon).", "HSE06 single point, 4 runs (163 atoms): 418 to 1,018 s each on 16 vCPUs (AMD EPYC, Intel Xeon)."]}